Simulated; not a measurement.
{"formula": "K3CoF6", "space_group": "C2/m", "property": "relaxed structure and formation energy", "method": {"name": "r²SCAN+U (U = 2.3 eV on Co)", "program": "dft", "known_error": "On oxides and halides with a U in our tests, it missed measured formation enthalpies by 0.03 eV per atom and volumes by 1% on average. Its competing phases and elements may have used one too. Put on one zero, their energies agreed within 0.13 meV per atom in nine of ten, but about one magnetic run in fifty ended in another state."}, "notes": ["A learned potential took the relaxation's first steps, and DFT finished it. No distortion of lower symmetry was looked for, except any that an order of spins or orbitals brings, so the crystal may be unstable against one.", "The hull is built from a list of measured and predicted phases of these elements, in the same method. Most of those were relaxed by a learned potential and then loosely by DFT, which in a few left the potential's cell as it was.", "The energies of the metals with a U, and of O₂, F₂ and Cl₂, each have a shift that is fitted to measured formation enthalpies.", "In our tests on fluorides of Cr and Co, the method favoured the metal's higher valence by about 0.2 eV per metal atom, which bears on the energy above the hull.", "A label such as K1 counts that element's sites, in the structure's order.", "The formation energy is relative to bcc K, Co's fitted energy and F₂'s fitted energy.", "Its gap is called direct or indirect in the zone of the magnetic cell, which is twice as large as the crystal's primitive cell and folds its bands.", "In our tests on five chlorides and bromides, the gap in r²SCAN with a U was up to 1.5 eV too narrow. We have tested no fluoride, whose gap may be several eV too narrow.", "r²SCAN+U can choose the wrong magnetic order, or give one to a crystal that really has none.", "With a U, an order of the d orbitals can distort a crystal far more than it really does."], "caution": "Some of these results are doubtful; see the notes after them.", "values": {"formation_energy_eV_per_atom": -2.742, "energy_above_hull_meV_per_atom": 6, "band_gap_eV": 2.57, "gap_is_direct": true, "least_direct_gap_eV": 2.57, "density_g_per_cm3": 2.96, "volume_Å3_per_atom": 16.29, "magnetic_order": "antiferromagnetic", "kind_of_order_is_decided_in_this_method": true, "net_moment_μB_per_formula_unit": 0.0, "dimensions_of_bonding": 3, "is_polar": false, "nearest_neighbours_Å": {"Co–F": 1.91, "K–F": 2.53}, "neighbours": {"K1": "6 F (4 at 2.53 and 2 at 2.56 Å) [KF₆ octahedron, angles 81 to 99°]", "K2": "9 F at 2.66 to 3.28 Å [3 more F at 3.62 to 3.69 Å]", "Co": "6 F (4 at 1.91 and 2 at 1.95 Å) [CoF₆ octahedron]", "F1": "1 Co at 1.95 Å and 4 K (1 at 2.56, 1 at 2.66 and 2 at 3.09 Å)", "F2": "1 Co at 1.91 Å and 4 K (3 at 2.53 to 2.77 and 1 at 3.28 Å)"}, "shortest_distances_of_other_pairs_Å": {"K–Co": 3.66, "K–K": 3.69}, "lowest_mixture_of_other_formulas": [{"formula": "K2CoF5", "space_group": "C2/m", "share_of_atoms": 0.8, "formation_energy_eV_per_atom": -2.688, "structure_is_by_analogy": true}, {"formula": "KF", "space_group": "Fm-3m", "share_of_atoms": 0.2, "formation_energy_eV_per_atom": -2.939, "structure_is_from": "the Materials Project"}], "energy_above_that_mixture_meV_per_atom": -4}, "measured": ["Measured on K3CoF6 (phase not stated): density 3.11 g/cm³.", "Measured on K3CoF6 (cubic, Fm-3m): density 3.11 g/cm³."], "structure": {"cell": {"a": 10.35, "b": 6.025, "c": 6.216, "beta": 122.82}, "sites": [["K", "2a", 0, 0, 0], ["K", "4i", 0.2415, 0, 0.7308], ["Co", "2d", 0, 0.5, 0.5], ["F", "4i", 0.2909, 0, 0.1975], ["F", "8j", 0.055, 0.2738, 0.349]], "relaxed_in": "r²SCAN+U (U = 2.3 eV on Co)", "before_relaxation": {"source": "a calculated one from the Materials Cloud three-dimensional crystals database, as copied in the data set Massive Atomic Diversity", "space_group": "Fm-3m", "cell": {"a": 8.73}, "sites": [["K", "4a", 0, 0, 0], ["K", "8c", 0.25, 0.25, 0.25], ["Co", "4b", 0.5, 0.5, 0.5], ["F", "24e", 0.2808, 0, 0]]}}, "notes_on_the_results": {"notes": ["The crystal's relaxation began in space group Fm-3m with 10 atoms in the primitive cell, and didn't keep that symmetry.", "The crystal lies 6 meV per atom above another structure of this formula, one built by analogy with a form of Na₃NiF₆, in space group P2_1/c. That structure has a formation energy of −2.748 eV per atom and 16.2 Å³ per atom, and is listed with 20 atoms in its primitive cell. On its own mesh of k-points, that structure's gap is 2.6 eV in r²SCAN+U (a full calculation may find another magnetic order, and a gap that differs by about 1 eV).", "Occupations of the d shells' natural orbitals, out of 1 for each spin, with U = 2.3 eV on Co: Co, majority 1.00 × 3, 0.99 × 2 and minority 1.00, 0.28, 0.24, 0.10 × 2.", "The electrons with a U may settle in several states, and this is the lowest that a search found in this cell. The orbitals with a U have less symmetry than the starting structure, and the atoms were free to follow."]}, "run_times": {"relaxation_and_ground_state": ["r²SCAN+U single point, 2 runs (10 atoms, 4×4×4 k-mesh, spin-polarised): 16 to 17 s each on 4 vCPUs (AMD EPYC).", "r²SCAN+U search for the lowest filling of the orbitals, 4 runs (spin-polarised, light settings): from 91 s (10 atoms, 16 k-points) to 4.7 min (20 atoms, 15 k-points) on 4 vCPUs (AMD EPYC), summing to 12 min.", "r²SCAN+U single point, 29 runs: from 6 s (10 atoms, 6×6×6 k-mesh) to 54 s (20 atoms, 30 k-points, spin-polarised) on 4 vCPUs (AMD EPYC), summing to 10 min.", "r²SCAN+U single point, 13 runs: from 10 s (20 atoms, 120 k-points) to 26 s (20 atoms, 120 k-points, spin-polarised) on 16 vCPUs (AMD EPYC), summing to 3.5 min.", "r²SCAN+U relaxation, 4 runs (10 atoms): from 16 s (4×4×4 k-mesh, 5 steps) to 75 s (4×4×4 k-mesh, spin-polarised, 10 steps) on 4 vCPUs (AMD EPYC), summing to 2.6 min.", "r²SCAN+U relaxation, 5 runs: from 12 s (10 atoms, 48 k-points, spin-polarised, 6 steps) to 25 s (20 atoms, 32 k-points, spin-polarised, 13 steps) on 16 vCPUs, summing to 85 s.", "r²SCAN+U single point with band energies, 2 runs (20 atoms, 120 k-points, spin-polarised): 26 s (bands at 77 k-points) and 31 s (bands at 43 k-points) on 16 vCPUs (AMD EPYC).", "Together these used 3.2 vCPU-hours."]}}